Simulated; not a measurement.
{"formula": "Cd3SiO5", "space_group": "P4/nmm", "property": "surface energy and band edges", "of": {"face": "(0 0 1)", "termination": "half a plane of Cd, with O at 0.53 Å beneath it as cut"}, "method": {"name": "r²SCAN on a slab, with HSE06 for the band edges that are marked so", "program": "dft", "known_error": "In our tests on ten faces, ionisation energies were on average 0.4 eV off in HSE06 and 0.8 in r²SCAN, and up to 1.1 and 1.7 too low (MgO), and seven faces' affinities 0.3 and 0.4 eV off on average, and up to 0.9 and 1.2; the surface energy is untested."}, "notes": ["The cut leaves half of one plane on each side, and a face that ends in a whole plane can have very different values.", "The cut breaks 25.7 Cd–O (2.31 to 2.47 Å) bonds per nm², for the two new faces together.", "The slab is bare and stoichiometric. A learned potential (PET-OMat) chose its cut and starting positions, from which r²SCAN relaxed it, with its middle held. A reconstruction may have been missed.", "The remaining notes are on the crystal's structure and ground state.", "The gap of an oxide of Zn, Cd, In or tetravalent Sn in r²SCAN is often half the real one."], "structure": {"origin_choice": 2, "cell": {"a": 6.827, "c": 4.997}, "sites": [["Cd", "2c", 0.25, 0.25, 0.4647], ["Cd", "4d", 0, 0, 0], ["Si", "2b", 0.75, 0.25, 0.5], ["O", "2c", 0.25, 0.25, 0.8938], ["O", "8i", 0.25, 0.5607, 0.3008]], "relaxed_in": "r²SCAN", "starting_structure": "a calculated one from the Materials Project", "slab": {"atoms": 90, "thickness_A": 25.0, "surface_cell": {"a": 6.83, "b": 6.83, "gamma": 90.0}}}, "values": {"surface_energy_J_per_m2": 1.19, "ionisation_energy_eV": 4.95, "electron_affinity_eV": 3.39, "ionisation_energy_hse06_eV": 5.5, "electron_affinity_hse06_eV": 2.99, "gap_at_face_eV": 1.56, "tensile_surface_stress_averaged_over_directions_N_per_m": -1.5, "outer_atoms_move_out_from_slab_middle_A": {"Cd": -0.56}}, "ground_state": {"method": "r²SCAN", "program": "dft", "energy_above_hull_meV_per_atom": 1, "magnetic_order": "none"}, "run_times": {"this_property": ["The learned potential PET-OMat, first guess at the structure, which DFT may not use (18 atoms): 14 s on 4 vCPUs (Intel Xeon).", "The learned potential PET-OMat, screening and relaxations of candidate slabs, 3 runs (at most 128 atoms): from 3.1 min (1 face) to 11 min (12 faces) on 16 vCPUs (AMD EPYC), summing to 20 min.", "r²SCAN relaxation in a fixed cell, 3 runs (cell with vacuum): from 37 s (54 atoms, 9 k-points, 5 steps) to 3.0 min (54 atoms, 6 k-points, 6 steps) on 4 vCPUs (Intel Xeon), summing to 5.4 min.", "r²SCAN relaxation in a fixed cell, 3 runs (cell with vacuum): from 23 s (90 atoms, 9 k-points, 4 steps) to 1.7 min (108 atoms, 6 k-points, 7 steps) on 16 vCPUs, summing to 3.6 min.", "r²SCAN single point, 8 runs: from 10 s (18 atoms, 45 k-points) to 2.2 min (72 atoms, 9 k-points, cell with vacuum) on 4 vCPUs (Intel Xeon), summing to 5.4 min.", "r²SCAN single point, 4 runs (cell with vacuum): from 25 s (72 atoms, 4 k-points) to 40 s (108 atoms, 9 k-points) on 16 vCPUs, summing to 2.1 min.", "r²SCAN single point with band energies, 3 runs (9 k-points, cell with vacuum): from 57 s (90 atoms, bands at 10 k-points) to 2.5 min (90 atoms, bands at 16 k-points) on 16 vCPUs, summing to 4.5 min.", "r²SCAN single point with band energies, 2 runs (18 atoms, bands at 1 k-point): 15 s (45 k-points) and 18 s (54 k-points) on 4 vCPUs (Intel Xeon).", "HSE06 single point with band energies (18 atoms, 54 k-points, bands at 1 k-point): 29 s on 16 vCPUs (Intel Xeon).", "HSE06 single point, 3 runs (4 k-points, cell with vacuum): from 72 s (72 atoms) to 87 s (54 atoms) on 16 vCPUs, summing to 4.0 min.", "Together these used 9.9 vCPU-hours.", "These runs were for 3 cuts of its faces together."]}}